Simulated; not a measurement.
{"material": "P-62m Pd₂Si(11-21) on Pnma PtSi(011)", "family": "joints between two conductors", "design": {"substrate": "PtSi", "film": "Pd2Si", "fit": 1}, "method": "One abrupt interface between two stoichiometric slabs in vacuum, at 0 K, with the film strained to the substrate. Indices are on the axes of each space group's standard setting. Each crystal was relaxed beforehand in r²SCAN+rVV10 in VASP. The learned potential PET-MAD ranked its faces and endings, and with D3 chose the arrangement, and but for magnetic metals and some other magnets set the film's thinning and inner displacements and each slab's far face, which DFT holds as they are. r²SCAN+rVV10 in our DFT code (PAW, 480 eV, dipole correction) relaxed up to 6 Å on each side of the interface, and the same atoms of each slab alone, for up to three pairs of endings. The values are those of the pair with the highest work of separation less the cost of its two cuts, which is the potential's less what the bare slabs gain in DFT.", "check_against_measurements": {"summary": "The works were compared with published values for 30 pairs. The 6 pairs of solid elements, whose values rest on estimated surface energies, were 0.27 J/m² off (root mean square), but the 24 of a metal on a carbide, nitride or boride, mostly measured as liquid drops and then raised by 28% (the median by which the solid metals' calculated surface energies exceed their liquids' measured surface tensions), were 1.3 J/m² too high on average, and their differences hardly beat predicting none (1.15 against 1.26 J/m²). The work functions of 41 faces, nearly all of elements, were 0.31 eV off, and 0.11 eV too low on average. Works between other compounds, and the distance, are unchecked. About a fifth of the library was added after this comparison: most of its magnets, ordered alloys and semimetals, every crystal of over 24 atoms, and those with Pr, Nd or a noble gas.", "properties": {"work of separation": {"bar": "missed, with an error in a change of 1.18 J/m², against a bar of 0.45 and 1.44 for predicting no change", "least_change_taken_as_resolved": "1.45 J/m²"}, "contact potential": {"bar": "missed, with an error in a change of 0.41 eV, against a bar of 0.30 and 0.82 for predicting no change", "least_change_taken_as_resolved": "0.45 eV"}}}, "warnings": ["Nothing tests how far the two crystals would react in time, or whether this interface could be grown. Other faces, endings or oxygen contents can give very different values."], "substrate": {"formula": "PtSi", "space_group": "Pnma", "lattice_lengths_A": [5.611, 3.606, 5.932], "face": "(011)", "cells_in_the_ending": 1, "outer_planes_before_relaxing": "Si₂, Pt₂ at 0.9 Å, Pt₂ at 1.2 Å, Si₂ at 2.1 Å", "on_the_relaxed_bare_face": "each element's outermost atom lies at a depth of 0.0 Å for Si and 1.0 Å for Pt", "bare_work_function_eV": 5.04}, "film": {"formula": "Pd2Si", "space_group": "P-62m", "lattice_lengths_A": [6.466, 6.466, 3.492], "face": "(11-21)", "cells_in_the_ending": 1, "outer_planes_before_relaxing": "Pd₂Si₂, Pd₃ at 0.6 Å, PdSi at 1.2 Å, Pd₂Si₂ at 2.5 Å", "on_the_relaxed_bare_face": "each element's outermost atom lies at a depth of 0.0 Å for Si and 0.0 Å for Pd", "note": "The lattice lengths are the unstrained crystal's, and the bare levels the strained film's.", "bare_work_function_eV": 5.11}, "fit": "3 cells of Pd₂Si(11-21) on 4 of PtSi(011), with [1-100] along [100], in 155.8 Å² and 263 atoms; the film is strained by +0.2% and −2.8% in the plane and +1.2% along its normal", "values": {"work_of_separation_J_per_m2": 2.39, "shortest_distance_across_A": 2.35, "contact_potential_eV": 0.07}, "standard_errors": {}, "definitions": {"work_of_separation_J_per_m2": "The energy to part the interface into two relaxed slabs, with the film still strained.", "shortest_distance_across_A": "The shortest distance between an atom of the substrate and one of the film.", "contact_potential_eV": "The film's work function less the substrate's, on the bare faces that join."}, "search": ["the learned potential PET-MAD, with D3's dispersion, relaxed 32 placings, and has a work of separation of 2.71 J/m² for this one", "PtSi ends, before relaxing and in one cell of its face, in Si₂, Pt₂ at 0.9 Å, Pt₂ at 1.2 Å, Si₂ at 2.1 Å", "Pd₂Si ends, before relaxing and in one cell of its face, in Pd₂Si₂, Pd₃ at 0.6 Å, PdSi at 1.2 Å, Pd₂Si₂ at 2.5 Å"], "other_endings": [], "bonding": "shortest distance across 2.35 Å (Pd–Si, the film's atom first); contacts within 1.17 times their covalent radii and 0.7 Å of both atoms' shortest: Pd–Si 10.9 per nm² at 2.35–2.79 Å, Si–Si 2.6 per nm² at 2.37–2.54 Å, Si–Pt 3.9 per nm² at 2.48–2.82 Å, Pd–Pt 8.3 per nm² at 2.80–3.11 Å", "structure": {"cell_A": [[-11.221, 0.0, 0.0], [-5.611, -13.884, 0.0], [0.0, 0.0, 38.4]], "symbols": "Si Si Pt Pt Pt Pt Si Si Si Si Pt Pt Pt Pt Si Si Si Si Pt Pt Pt Pt Si Si Si Si Pt Pt Pt Pt Si Si Si Si Pt Pt Pt Pt Si Si Si Si Pt Pt Pt Pt Si Si Si Si Pt Pt Pt Pt Si Si Si Si Pt Pt Pt Pt Si Si Si Si Pt Pt Pt Pt Si Si Si Si Pt Pt Pt Pt Si Si Si Si Pt Pt Pt Pt Si Si Si Si Pt Pt Pt Pt Si Si Si Si Pt Pt Pt Pt Si Si Si Si Pt Pt Pt Pt Si Si Si Si Pt Pt Pt Pt Si Si Si Si Pt Pt Pt Pt Si Si Si Pd Pd Pd Pd Pd Pd Si Si Si Pd Pd Pd Pd Pd Pd Si Si Si Pd Pd Pd Pd Pd Pd Si Si Si Pd Pd Pd Pd Pd Pd Si Si Si Pd Pd Pd Pd Pd Pd Si Si Si Pd Pd Pd Pd Pd Pd Si Si Si Pd Pd Pd Pd Pd Pd Si Si Si Pd Pd Pd Pd Pd Pd Si Si Si Pd Pd Pd Pd Pd Pd Si Si Si Pd Pd Pd Pd Pd Pd Si Si Si Pd Pd Pd Pd Pd Pd Si Si Si Pd Pd Pd Pd Pd Pd Si Si Si Pd Pd Pd Pd Pd Pd Si Si Si Pd Pd Pd Pd Pd Pd Si Si Si Pd Pd Pd Pd Pd Pd Si Si", "substrate_atoms": 128, "positions_from_the_learned_potential_A": [[-6.58, -3.89, 7.7], [-7.45, -0.42, 7.7], [-8.42, -5.29, 8.51], [-5.61, -1.82, 8.52], [-8.38, -2.44, 8.75], [-11.27, -5.91, 8.75], [-10.21, -3.86, 9.48], [-9.44, -0.38, 9.48], [-6.64, -2.15, 10.63], [-7.38, -5.62, 10.63], [-8.42, -3.57, 11.5], [-5.61, -0.1, 11.5], [-8.44, -0.69, 11.76], [-11.2, -4.16, 11.76], [-10.23, -2.1, 12.64], [-9.41, -5.57, 12.64], [-6.61, -0.38, 13.69], [-7.42, -3.84, 13.7], [-8.41, -1.75, 14.55], [-5.63, -5.24, 14.55], [-8.42, -5.84, 14.86], [-11.21, -2.36, 14.81], [-10.19, -0.29, 15.64], [-9.43, -3.77, 15.65], [-6.63, -5.51, 16.81], [-7.45, -2.02, 16.79], [-8.41, -6.97, 17.78], [-5.61, -3.39, 17.58], [-8.41, -4.1, 17.77], [-11.19, -0.66, 17.75], [-10.28, -5.42, 18.67], [-9.4, -2.05, 18.73], [-12.19, -3.89, 7.7], [-1.84, -0.42, 7.7], [-2.81, -5.29, 8.51], [-11.22, -1.82, 8.52], [-2.77, -2.44, 8.75], [-5.66, -5.91, 8.75], [-4.6, -3.86, 9.48], [-3.83, -0.38, 9.48], [-1.03, -2.15, 10.63], [-12.99, -5.62, 10.63], [-2.81, -3.57, 11.5], [-11.22, -0.1, 11.5], [-2.83, -0.69, 11.76], [-5.59, -4.16, 11.76], [-4.62, -2.1, 12.64], [-3.8, -5.57, 12.64], [-1.0, -0.36, 13.69], [-1.8, -3.84, 13.69], [-2.79, -1.77, 14.52], [-11.23, -5.24, 14.51], [-2.82, -5.84, 14.81], [-5.6, -2.37, 14.82], [-4.61, -0.3, 15.69], [-3.81, -3.76, 15.65], [-12.21, -5.54, 16.77], [-1.78, -2.04, 16.76], [-2.86, -6.91, 17.55], [-11.16, -3.46, 17.52], [-2.76, -4.08, 17.8], [-5.65, -0.57, 17.84], [-4.58, -5.41, 18.78], [-3.75, -1.94, 18.53], [-6.58, -10.83, 7.7], [-7.45, -7.36, 7.7], [-8.42, -12.23, 8.51], [-5.61, -8.76, 8.52], [-8.38, -9.38, 8.75], [-11.27, -12.85, 8.75], [-10.21, -10.8, 9.48], [-9.44, -7.33, 9.48], [-6.64, -9.1, 10.63], [-7.38, -12.57, 10.63], [-8.42, -10.52, 11.5], [-5.61, -7.04, 11.5], [-8.44, -7.63, 11.76], [-11.2, -11.1, 11.76], [-10.23, -9.04, 12.64], [-9.41, -12.51, 12.64], [-6.61, -7.3, 13.71], [-7.41, -10.77, 13.7], [-8.39, -8.69, 14.58], [-5.61, -12.17, 14.53], [-8.43, -12.78, 14.79], [-11.23, -9.31, 14.8], [-10.2, -7.24, 15.64], [-9.44, -10.71, 15.63], [-6.57, -12.46, 16.79], [-7.42, -9.0, 16.83], [-8.44, -13.87, 17.51], [-5.57, -10.35, 17.59], [-8.41, -11.08, 17.74], [-11.23, -7.55, 17.79], [-10.25, -12.39, 18.65], [-9.47, -9.1, 18.67], [-12.19, -10.83, 7.7], [-13.06, -7.36, 7.7], [-14.03, -12.23, 8.51], [-11.22, -8.76, 8.52], [-13.99, -9.38, 8.75], [-5.66, -12.85, 8.75], [-4.6, -10.8, 9.48], [-3.83, -7.33, 9.48], [-12.25, -9.1, 10.63], [-12.99, -12.57, 10.63], [-14.03, -10.52, 11.5], [-11.22, -7.04, 11.5], [-14.05, -7.63, 11.76], [-5.59, -11.1, 11.76], [-4.62, -9.04, 12.64], [-15.02, -12.51, 12.64], [-12.24, -7.32, 13.69], [-13.03, -10.78, 13.7], [-14.02, -8.73, 14.56], [-11.24, -12.19, 14.52], [-14.02, -12.75, 14.87], [-5.59, -9.3, 14.81], [-4.6, -7.24, 15.71], [-15.05, -10.71, 15.77], [-12.26, -12.45, 16.77], [-13.06, -9.0, 16.83], [-14.04, -13.82, 17.71], [-11.21, -10.4, 17.5], [-14.03, -10.97, 18.0], [-5.63, -7.47, 17.86], [-15.93, -12.44, 18.66], [-3.83, -8.88, 18.78], [-9.81, -10.51, 30.66], [-9.81, -8.21, 30.7], [-9.81, -5.54, 30.17], [-5.66, -7.71, 30.23], [-13.97, -7.71, 30.23], [-2.05, -5.02, 29.65], [-6.36, -5.02, 29.65], [-11.71, -7.09, 29.76], [-7.92, -7.08, 29.76], [-9.82, -3.91, 28.44], [-9.81, -10.8, 28.24], [-9.82, -8.08, 27.89], [-11.3, -5.72, 27.79], [-8.32, -5.72, 27.79], [-13.19, -7.69, 27.46], [-6.44, -7.69, 27.46], [-11.69, -9.76, 27.16], [-7.94, -9.76, 27.16], [-9.82, -6.35, 26.0], [-9.81, -3.95, 25.96], [-9.81, -10.5, 25.5], [-11.3, -8.14, 25.44], [-8.34, -8.14, 25.43], [-7.63, -5.46, 25.07], [-12.03, -5.46, 24.98], [-6.08, -7.54, 24.89], [-13.56, -7.54, 24.84], [-9.81, -8.81, 23.62], [-9.8, -6.43, 23.57], [-9.94, -3.75, 23.06], [-5.72, -5.95, 23.12], [-2.74, -6.06, 22.98], [-7.6, -7.93, 22.6], [-12.01, -7.99, 22.75], [-11.7, -5.44, 22.34], [-7.96, -5.25, 22.52], [-4.35, -6.68, 21.27], [-9.9, -8.87, 21.08], [-9.7, -6.13, 20.83], [-11.32, -3.93, 20.43], [-8.35, -3.72, 20.61], [-13.43, -5.72, 20.11], [-6.52, -5.84, 20.33], [-11.76, -7.59, 20.23], [-7.9, -7.79, 20.1], [-4.2, -5.89, 30.66], [-4.2, -3.58, 30.7], [-4.2, -0.91, 30.17], [-11.27, -3.09, 30.23], [-8.36, -3.09, 30.23], [-7.66, -0.39, 29.65], [-0.75, -0.39, 29.65], [-6.1, -2.46, 29.76], [-2.31, -2.46, 29.76], [-9.82, -13.16, 28.44], [-4.2, -6.17, 28.24], [-4.21, -3.45, 27.89], [-5.69, -1.09, 27.79], [-2.71, -1.09, 27.79], [-7.58, -3.06, 27.46], [-12.05, -3.06, 27.46], [-6.08, -5.13, 27.16], [-2.33, -5.13, 27.16], [-4.21, -1.72, 26.0], [-9.81, -13.21, 25.96], [-4.2, -5.88, 25.5], [-5.69, -3.52, 25.44], [-2.72, -3.51, 25.43], [-2.02, -0.81, 25.02], [-6.43, -0.86, 25.02], [-11.69, -2.91, 24.89], [-7.95, -2.94, 24.82], [-4.18, -4.2, 23.63], [-4.19, -1.82, 23.55], [-9.69, -13.01, 23.07], [-11.33, -1.38, 23.08], [-8.39, -1.41, 23.01], [-1.99, -3.39, 22.64], [-6.43, -3.29, 22.68], [-6.09, -0.75, 22.49], [-2.37, -0.78, 22.36], [-9.93, -2.03, 21.2], [-4.33, -4.28, 21.16], [-4.31, -1.57, 20.77], [-11.29, -13.03, 20.67], [-8.44, -13.07, 20.35], [-7.59, -1.09, 20.26], [-0.87, -1.2, 20.39], [-6.13, -3.14, 19.99], [-2.37, -3.16, 20.2], [-9.81, -1.26, 30.66], [-15.42, -12.84, 30.7], [-4.2, -10.17, 30.17], [-11.27, -12.34, 30.23], [-8.36, -12.34, 30.23], [-7.66, -9.65, 29.65], [-11.97, -9.65, 29.65], [-6.1, -11.71, 29.76], [-13.53, -11.71, 29.76], [-4.2, -8.53, 28.44], [-9.81, -1.54, 28.24], [-15.43, -12.71, 27.89], [-5.69, -10.35, 27.79], [-13.93, -10.35, 27.79], [-7.58, -12.32, 27.46], [-12.05, -12.32, 27.46], [-0.46, -0.51, 27.16], [-7.94, -0.5, 27.16], [-15.43, -10.97, 26.0], [-4.2, -8.58, 25.96], [-9.81, -1.25, 25.5], [-5.69, -12.77, 25.44], [-13.95, -12.77, 25.43], [-13.24, -10.1, 25.0], [-6.38, -10.08, 25.01], [-11.68, -12.18, 24.86], [-7.95, -12.13, 24.9], [-15.43, -13.48, 23.64], [-15.45, -11.11, 23.48], [-4.36, -8.38, 23.15], [-11.27, -10.66, 23.05], [-8.34, -10.58, 23.08], [-13.19, -12.63, 22.7], [-6.54, -12.66, 22.78], [-6.08, -10.04, 22.37], [-13.54, -10.06, 22.46], [-9.81, -11.28, 21.24], [-15.47, -13.45, 21.21], [-15.27, -10.76, 20.66], [-5.65, -8.51, 20.5], [-13.94, -8.34, 20.81], [-7.68, -10.37, 20.35], [-12.18, -10.43, 20.31], [-6.22, -12.26, 20.45], [-13.53, -12.49, 20.03]], "relaxed_positions_A": [[-6.58, -3.89, 7.7], [-7.45, -0.42, 7.7], [-8.42, -5.29, 8.51], [-5.61, -1.82, 8.52], [-8.38, -2.44, 8.75], [-11.27, -5.91, 8.75], [-10.21, -3.86, 9.48], [-9.44, -0.38, 9.48], [-6.64, -2.15, 10.63], [-7.38, -5.62, 10.63], [-8.42, -3.57, 11.5], [-5.61, -0.1, 11.5], [-8.44, -0.69, 11.76], [-11.2, -4.16, 11.76], [-10.23, -2.1, 12.64], [-9.41, -5.57, 12.64], [-6.61, -0.36, 13.7], [-7.4, -3.82, 13.69], [-8.4, -1.76, 14.52], [-5.63, -5.22, 14.57], [-8.42, -5.81, 14.87], [-11.21, -2.32, 14.84], [-10.17, -0.28, 15.7], [-9.47, -3.76, 15.67], [-6.6, -5.48, 16.83], [-7.43, -1.99, 16.79], [-8.41, -6.92, 17.78], [-5.6, -3.36, 17.62], [-8.4, -4.06, 17.75], [-11.2, -0.61, 17.8], [-10.24, -5.41, 18.73], [-9.39, -2.02, 18.76], [-12.19, -3.89, 7.7], [-1.84, -0.42, 7.7], [-2.81, -5.29, 8.51], [-11.22, -1.82, 8.52], [-2.77, -2.44, 8.75], [-5.66, -5.91, 8.75], [-4.6, -3.86, 9.48], [-3.83, -0.38, 9.48], [-1.03, -2.15, 10.63], [-12.99, -5.62, 10.63], [-2.81, -3.57, 11.5], [-11.22, -0.1, 11.5], [-2.83, -0.69, 11.76], [-5.59, -4.16, 11.76], [-4.62, -2.1, 12.64], [-3.8, -5.57, 12.64], [-1.0, -0.32, 13.7], [-1.79, -3.81, 13.69], [-2.78, -1.74, 14.54], [-11.23, -5.21, 14.53], [-2.82, -5.81, 14.81], [-5.6, -2.34, 14.83], [-4.58, -0.29, 15.71], [-3.81, -3.75, 15.67], [-12.2, -5.5, 16.8], [-1.78, -2.01, 16.79], [-2.85, -6.9, 17.61], [-11.15, -3.43, 17.6], [-2.75, -4.06, 17.79], [-5.63, -0.53, 17.84], [-4.57, -5.36, 18.84], [-3.75, -1.93, 18.56], [-6.58, -10.83, 7.7], [-7.45, -7.36, 7.7], [-8.42, -12.23, 8.51], [-5.61, -8.76, 8.52], [-8.38, -9.38, 8.75], [-11.27, -12.85, 8.75], [-10.21, -10.8, 9.48], [-9.44, -7.33, 9.48], [-6.64, -9.1, 10.63], [-7.38, -12.57, 10.63], [-8.42, -10.52, 11.5], [-5.61, -7.04, 11.5], [-8.44, -7.63, 11.76], [-11.2, -11.1, 11.76], [-10.23, -9.04, 12.64], [-9.41, -12.51, 12.64], [-6.61, -7.28, 13.71], [-7.39, -10.74, 13.7], [-8.38, -8.68, 14.59], [-5.61, -12.16, 14.57], [-8.43, -12.74, 14.81], [-11.24, -9.29, 14.8], [-10.19, -7.24, 15.65], [-9.47, -10.69, 15.66], [-6.57, -12.42, 16.83], [-7.41, -8.95, 16.84], [-8.43, -13.83, 17.57], [-5.58, -10.32, 17.63], [-8.42, -11.03, 17.74], [-11.21, -7.52, 17.79], [-10.24, -12.35, 18.71], [-9.49, -9.04, 18.71], [-12.19, -10.83, 7.7], [-13.06, -7.36, 7.7], [-14.03, -12.23, 8.51], [-11.22, -8.76, 8.52], [-13.99, -9.38, 8.75], [-5.66, -12.85, 8.75], [-4.6, -10.8, 9.48], [-3.83, -7.33, 9.48], [-12.25, -9.1, 10.63], [-12.99, -12.57, 10.63], [-14.03, -10.52, 11.5], [-11.22, -7.04, 11.5], [-14.05, -7.63, 11.76], [-5.59, -11.1, 11.76], [-4.62, -9.04, 12.64], [-15.02, -12.51, 12.64], [-12.25, -7.29, 13.7], [-13.04, -10.76, 13.7], [-14.02, -8.72, 14.57], [-11.26, -12.18, 14.54], [-14.03, -12.75, 14.87], [-5.57, -9.27, 14.83], [-4.56, -7.22, 15.75], [-15.06, -10.7, 15.79], [-12.26, -12.42, 16.8], [-13.07, -8.97, 16.86], [-14.04, -13.82, 17.68], [-11.21, -10.38, 17.53], [-14.03, -10.96, 18.0], [-5.62, -7.44, 17.88], [-15.92, -12.41, 18.72], [-3.83, -8.87, 18.83], [-9.83, -10.47, 30.73], [-9.83, -8.16, 30.76], [-9.83, -5.5, 30.24], [-5.68, -7.67, 30.3], [-13.98, -7.67, 30.29], [-2.06, -4.97, 29.71], [-6.37, -4.98, 29.72], [-11.72, -7.04, 29.82], [-7.93, -7.04, 29.82], [-9.83, -3.86, 28.51], [-9.83, -10.76, 28.3], [-9.83, -8.04, 27.95], [-11.32, -5.68, 27.85], [-8.34, -5.68, 27.85], [-13.21, -7.65, 27.52], [-6.45, -7.65, 27.52], [-11.7, -9.72, 27.22], [-7.96, -9.72, 27.22], [-9.83, -6.3, 26.06], [-9.83, -3.91, 26.02], [-9.83, -10.46, 25.56], [-11.31, -8.1, 25.5], [-8.35, -8.1, 25.5], [-7.63, -5.43, 25.13], [-12.05, -5.43, 25.04], [-6.1, -7.52, 24.95], [-13.58, -7.52, 24.89], [-9.81, -8.79, 23.68], [-9.81, -6.41, 23.65], [-9.91, -3.74, 23.06], [-5.74, -5.96, 23.17], [-2.77, -6.04, 23.02], [-7.61, -7.95, 22.67], [-12.03, -7.95, 22.8], [-11.71, -5.44, 22.41], [-7.95, -5.26, 22.57], [-4.36, -6.67, 21.3], [-9.94, -8.84, 21.14], [-9.68, -6.07, 20.92], [-11.36, -3.92, 20.5], [-8.32, -3.71, 20.61], [-13.53, -5.67, 20.19], [-6.52, -5.85, 20.4], [-11.74, -7.45, 20.25], [-7.94, -7.75, 20.17], [-4.22, -5.84, 30.73], [-4.22, -3.54, 30.76], [-4.22, -0.87, 30.24], [-11.29, -3.04, 30.3], [-8.37, -3.04, 30.29], [-7.67, -0.35, 29.71], [-0.76, -0.35, 29.72], [-6.11, -2.41, 29.82], [-2.32, -2.41, 29.82], [-9.83, -13.12, 28.51], [-4.22, -6.13, 28.3], [-4.22, -3.41, 27.95], [-5.71, -1.05, 27.85], [-2.73, -1.05, 27.85], [-7.6, -3.02, 27.52], [-12.06, -3.02, 27.52], [-6.09, -5.09, 27.22], [-2.35, -5.09, 27.22], [-4.22, -1.67, 26.06], [-9.83, -13.16, 26.02], [-4.22, -5.83, 25.56], [-5.7, -3.47, 25.5], [-2.74, -3.47, 25.5], [-2.04, -0.77, 25.06], [-6.43, -0.82, 25.07], [-11.71, -2.87, 24.95], [-7.97, -2.89, 24.9], [-4.19, -4.19, 23.7], [-4.21, -1.81, 23.6], [-9.76, -13.0, 23.11], [-11.33, -1.36, 23.13], [-8.4, -1.38, 23.08], [-1.97, -3.39, 22.72], [-6.5, -3.3, 22.81], [-6.11, -0.76, 22.54], [-2.38, -0.77, 22.42], [-9.93, -2.02, 21.25], [-4.4, -4.24, 21.26], [-4.32, -1.54, 20.81], [-11.32, -13.06, 20.7], [-8.43, -13.05, 20.45], [-7.69, -1.06, 20.29], [-0.89, -1.22, 20.45], [-6.13, -3.05, 20.03], [-2.43, -3.15, 20.29], [-9.83, -1.22, 30.73], [-15.44, -12.79, 30.76], [-4.22, -10.13, 30.24], [-11.29, -12.3, 30.3], [-8.37, -12.3, 30.29], [-7.67, -9.6, 29.71], [-11.99, -9.61, 29.72], [-6.11, -11.67, 29.82], [-13.54, -11.67, 29.82], [-4.22, -8.49, 28.51], [-9.83, -1.5, 28.3], [-15.44, -12.66, 27.95], [-5.71, -10.3, 27.85], [-13.95, -10.3, 27.85], [-7.6, -12.27, 27.52], [-12.06, -12.27, 27.52], [-0.48, -0.46, 27.22], [-7.96, -0.46, 27.22], [-15.44, -10.93, 26.06], [-4.22, -8.54, 26.02], [-9.83, -1.2, 25.56], [-5.7, -12.73, 25.5], [-13.96, -12.73, 25.5], [-13.27, -10.06, 25.05], [-6.4, -10.05, 25.04], [-11.7, -12.15, 24.91], [-7.97, -12.09, 24.97], [-15.44, -13.45, 23.71], [-15.46, -11.09, 23.54], [-4.4, -8.38, 23.16], [-11.29, -10.62, 23.1], [-8.36, -10.58, 23.11], [-13.18, -12.62, 22.78], [-6.57, -12.66, 22.85], [-6.11, -10.06, 22.38], [-13.55, -10.01, 22.53], [-9.88, -11.27, 21.27], [-15.5, -13.42, 21.28], [-15.24, -10.73, 20.71], [-5.67, -8.5, 20.53], [-13.91, -8.31, 20.83], [-7.74, -10.34, 20.37], [-12.21, -10.48, 20.4], [-6.22, -12.18, 20.52], [-13.56, -12.48, 20.11]], "largest_force_eV_per_A": 0.055}, "run_times": ["structure search with the learned potential PET-MAD and D3 (263 atoms): 416 s on 16 vCPUs (AMD EPYC).", "r²SCAN+rVV10 relaxation of a slab in our DFT code, 3 runs (128 to 263 atoms): 215 to 1,416 s each on 16 vCPUs (AMD EPYC).", "r²SCAN+rVV10 single point of a slab in our DFT code (263 atoms): 433 s on 60 vCPUs (Intel Xeon).", "r²SCAN+rVV10 single point of a slab in our DFT code, 2 runs (128 to 135 atoms): 123 to 204 s each on 16 vCPUs (AMD EPYC)."]}